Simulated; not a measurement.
{"fragment": "CH3CH(CH3)NC(CH3)(O)NC(CH3)CH3", "formula": "C8H16N2O", "face": "Co(0001)", "about": "Part of a network of reactions for the thermal atomic layer deposition of Co on itself. The slab was cut from the crystal at rev-vdW-DF2's lattice (a = 2.478, c = 4.003 Å), and is 6.0 Å thick, with its lowest 50% of atoms held. It's a magnet in rev-vdW-DF2, with up to 1.7 μB on an atom, and the learned potentials that proposed its structures take no spin. In rev-vdW-DF2's tests of this slab with Cl, CO and an adatom, a finer k-mesh than the energies' moved an energy of adsorption by up to 0.02 eV (1.2%), a wider cell (where the site was the same) by 0.01 eV (0.7%), and more held layers by 0.02 eV (0.9%), where the percentages are of those energies' mean size. r²SCAN+rVV10 makes the clean slab a stronger magnet than rev-vdW-DF2 does (1.80 μB an atom against 1.67), and can stand apart on it: counted from CH₄ and H₂, it puts a C atom 0.67 eV higher, against at most 0.13 on the pure metals without spin.", "method": "Plane-wave PAW DFT. rev-vdW-DF2 made the structures and vibrations, from starts that learned potentials proposed, and r²SCAN+rVV10, optB88-vdW and RPBE are single points on those structures. optB88-vdW is close kin to rev-vdW-DF2, so their agreement shows little, and RPBE has no dispersion, so it binds large fragments too weakly. A star marks what is adsorbed. Each fragment is alone in its cell on a clean face, where a film that grows is crowded and rough. Energies are electronic, with no zero-point energy unless they say so. The slab is Co100, with its lowest 50 atoms held, in a cell of 1.33 nm² by 25 Å, with a dipole correction. Its k-mesh is 2×2 shifted for structures and 2×2 shifted for energies, which are extrapolated from a Gaussian smearing of 0.2 eV. Each energy had a search for lower electronic states. rev-vdW-DF2's also tested for a magnet, and the other methods have spin only where it found one. Free molecules and solids were relaxed in rev-vdW-DF2 too, in cells and meshes of their own, and each method has one cutoff for them and the slab. Atoms count as bonded within 1.22 times the sum of their covalent radii plus 0.1 Å, and hollows of different stacking aren't told apart. Wavenumbers are with the slab held still, so by the reduced mass the stretch of a bond to one of its atoms is too low, by up to about half where that atom is much the lighter.", "search": "The learned potential PET-MAD relaxed 112 starts, which were made by docking it at random sites. It then tried 96 changes to the lowest. Another learned potential relaxed 144 more starts. DFT relaxed 4 of the proposed structures.", "known_errors": ["Against 9 binding energies of H, O and small molecules on Ru, Rh and Ir, derived from measurements, the mean absolute error was 0.33 eV (29% of the mean size) in rev-vdW-DF2, 0.49 (43%) in r²SCAN+rVV10, 0.33 (29%) in optB88-vdW and 0.29 (25%) in RPBE. In rev-vdW-DF2, all of them were too strong. RPBE's error is mostly that of NH₃ and two alkanes, which it binds too weakly or not at all. In rev-vdW-DF2, 7 differences between them of over 0.2 eV (0.61 on average) were 25% off, and 100% had the right sign. So rev-vdW-DF2 missed our pass mark (0.2 eV and 25%, with differences under 50% off and 85% right in sign). Trends between faces are barely tested. No measured case had a halogen, a precursor or a large ligand, or was on Mo or a compound.", "A random 75 early fragments were searched again, about three times as hard and from another seed. In rev-vdW-DF2 that found a state over 0.1 eV lower (3% of a mean formation energy) in 6 of them, by at most 0.8 eV. The larger ones among them had had about 50 to 65 starts on PET-MAD, where later ones have 112."], "first_starts_that_became_something_else_on_PET-MAD": {"CH3CH(CH3)NC(CH3)O* + CH3C(CH3)N*": 30, "CH3CH(CH3)NC(CH3)NC(CH3)CH3* + O*": 29, "CH3C(CH3)NC(CH3)O* + CH3CH(CH3)N*": 5, "cyclo[C(CH3)(NC(CH3)2)N(CH(CH3)2)O]*": 3, "others": 14}, "formation_energy_eV": {"reaction": "8 CH4(g) + 2 NH3(g) + H2O(g) → CH3CH(CH3)NC(CH3)(O)NC(CH3)CH3* + 12 H2(g)", "rev-vdW-DF2": 6.82, "r²SCAN+rVV10": 7.21, "optB88-vdW": 6.54, "RPBE": 10.79, "range": "4.25 eV, 54% of their mean size (0.67 eV without RPBE)", "signs": "agree"}, "in_rev-vdW-DF2": {"bonded": "O to 2 Co; N to 2 Co", "bonds_to_the_slab_Å": {"O16–Co(s)": [1.92, 2.02], "N17–Co(s)": [2.0, 2.08]}, "own_bonds_Å": {"C1–C5": 1.5, "C5–C6": 1.51, "C5–N10": 1.28, "N10–C11": 1.45, "C11–C12": 1.53, "C11–O16": 1.45, "C11–N17": 1.49, "N17–C18": 1.49, "C18–C20": 1.54, "C18–C24": 1.53}, "bader_charge_e": -0.95, "bader_charges_e": {"C1": 0.01, "C5": 0.68, "C6": -0.01, "N10": -1.11, "C11": 1.01, "C12": 0.03, "O16": -1.05, "N17": -0.99, "C18": 0.31, "C20": 0.01, "C24": 0.03}, "work_function_eV": {"clean": 5.22, "with_it": 4.25}, "d_band_centre_of_the_bonded_atoms_when_clean_eV": -1.39, "moment_of_the_cell_μB": {"clean": 165.6, "with_it": 165.89}, "largest_move_of_a_slab_atom_Å": 0.17, "wavenumbers_cm-1": "57 62 72 83 90 118 128 137 146 174 213 221 237 242 253 283 297 323 333 382 403 411 453 491 532 555 605 674 741 770 790 846 881 891 906 907 928 958 1052 1056 1060 1087 1090 1126 1137 1145 1205 1216 1335 1341 1345 1347 1361 1394 1405 1410 1411 1416 1422 1427 1429 1438 1443 1456 1645 2505 2914 2917 2919 2940 2964 2969 2977 2983 3009 3018 3022 3043 3050 3056 3063", "poses_and_their_eV_above_it_on_the_structures_mesh": [["C to 1 Co (×2); N to 2 Co (×2); O to 3 Co", 0.0], ["O to 2 Co; N to 2 Co", 0.0], ["C to 1 Co; N to 2 Co (×2); O to 1 Co", 0.27]], "structure_Å": "C1 0.00 0.00 3.87; H2 0.37 -1.03 3.96; H3 -0.40 0.35 4.84; H4 -0.84 0.01 3.15; C5 1.08 0.92 3.38; C6 0.70 2.38 3.35; H7 0.49 2.71 4.38; H8 1.45 3.03 2.90; H9 -0.25 2.49 2.79; N10 2.19 0.37 3.02; C11 3.33 1.08 2.49; C12 4.03 1.90 3.58; H13 4.24 1.29 4.46; H14 3.35 2.71 3.88; H15 4.95 2.34 3.19; O16 2.95 2.00 1.43; N17 4.20 0.12 1.76; C18 5.13 -0.73 2.55; H19 5.59 -1.43 1.79; C20 6.34 -0.04 3.21; H21 6.11 0.37 4.20; H22 7.14 -0.78 3.32; H23 6.73 0.77 2.57; C24 4.42 -1.68 3.52; H25 3.97 -1.13 4.36; H26 3.63 -2.23 3.01; H27 5.16 -2.39 3.92; Co(s) 1.96 1.26 -0.02; Co(s) 3.33 3.45 0.08; Co(s) 3.32 -0.87 0.16; Co(s) 4.63 1.24 0.15"}, "run_times": ["a search for a fragment's poses with the learned potential PET-MAD (127 atoms): 1,436 s on 16 vCPUs (AMD EPYC).", "relaxations with a learned potential, and not DFT (127 atoms): 40 s on one shared H100.", "rev-vdW-DF2 relaxation of a slab, 5 runs (100 to 127 atoms): 225 to 2,171 s each on 16 vCPUs (AMD EPYC, Intel Xeon).", "rev-vdW-DF2 single point on a slab, with a search for lower electronic states, 4 runs (100 to 127 atoms): 412 to 685 s each on 16 vCPUs (AMD EPYC, Intel Xeon).", "r²SCAN+rVV10 single point on a slab, with a search for lower electronic states, 2 runs (100 to 127 atoms): 619 to 836 s each on 16 vCPUs (AMD EPYC, Intel Xeon).", "optB88-vdW single point on a slab, with a search for lower electronic states, 2 runs (100 to 127 atoms): 289 to 329 s each on 16 vCPUs (AMD EPYC).", "RPBE single point on a slab, with a search for lower electronic states, 2 runs (100 to 127 atoms): 297 to 375 s each on 16 vCPUs (AMD EPYC).", "rev-vdW-DF2 force constants of an adsorbate by finite differences in the DFT code, 5 runs (127 atoms): 1,390 to 7,541 s each on 16 vCPUs (AMD EPYC, Intel Xeon)."]}